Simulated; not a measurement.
{"formula": "Pb2SnGeS5", "space_group": "Cmc2_1", "property": "Mössbauer parameters", "of": {"nucleus": "119Sn"}, "method": {"name": "r²SCAN+rVV10", "program": "dft", "known_error": "In our tests its isomer shifts missed 27 measured ones by 0.12 mm/s on average, and its splittings were typically a quarter off, and too large for tin(II)."}, "notes": ["The parameters are for atoms at rest. Velocities are for the γ ray of 23.87 keV. The splitting has the sign of eQVzz, for the excited level's tabulated quadrupole moment Q of −132 mb (Stone, IAEA, INDC(NDS)-0833, 2021).", "The isomer shift is against CaSnO₃ or SnO₂, from the density at the nucleus by a straight line that is fitted to the measured shifts of 27 sites. How well it ranks similar crystals hasn't been tested.", "Spin–orbit coupling is left out, which can move the gradients at and beside Pb and Sn. In our tests it moved some heavy elements' by next to nothing, and Bi's in Bi₂Se₃ by over half."], "caution": "The crystal's structure or ground state is in some doubt; see the notes after the results.", "values": {"sites": {"Sn": {"isomer_shift_mm_per_s": 3.47, "quadrupole_splitting_mm_per_s": 0.99, "Vzz_1e21_V_per_m2": -11.9, "asymmetry": 0.04, "Vzz_axis": "at 26° to its shortest bond (to S)"}}}, "structure": {"cell": {"a": 3.879, "b": 18.011, "c": 12.559}, "sites": [["Pb", "4a", 0, 0.1322, 0], ["Pb", "4a", 0, 0.128, 0.3374], ["Sn", "4a", 0, 0.1942, 0.7076], ["Ge", "4a", 0, 0.4588, 0.0561], ["S", "4a", 0, 0.0069, 0.6507], ["S", "4a", 0, 0.2825, 0.3534], ["S", "4a", 0, 0.3348, 0.6704], ["S", "4a", 0, 0.3397, 0.0186], ["S", "4a", 0, 0.4769, 0.4094]], "relaxed_in": "r²SCAN+rVV10", "starting_structure": "a calculated one from the Alexandria database"}, "ground_state": {"method": "r²SCAN+rVV10", "program": "dft", "energy_above_hull_meV_per_atom": 49, "magnetic_order": "none"}, "notes_on_the_results": {"notes": ["By Löwdin's projections, Sn's valence shell holds 1.82 s and 1.73 p electrons, of which the p orbital along the axis of Vzz holds 0.66 electrons, and the two across it 0.53 each on average. These counts move charge from anions to cations, so they compare only between sites with like neighbours, and to about 0.03 electron. In our tests an imbalance of under 0.2 electron followed the gradient poorly. In a few test crystals an s electron was worth about +3.6 mm/s of shift, and a p electron −0.4.", "The remaining notes are on the crystal's structure and ground state.", "The ground state's bands, in r²SCAN+rVV10, touch or overlap only slightly, and that functional can close a real gap."]}, "run_times": {"this_property": ["r²SCAN+rVV10 single point with electric field gradients, 2 runs (18 atoms): 26 s (240 k-points) and 82 s (540 k-points) on 16 vCPUs (Intel Xeon).", "r²SCAN+rVV10 single point (18 atoms, 240 k-points): 82 s on 16 vCPUs (Intel Xeon).", "Together these used 51 vCPU-minutes."]}}